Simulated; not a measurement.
{"formula": "V3B4", "space_group": "Immm", "property": "plasma frequency and Fermi velocity", "method": {"name": "r²SCAN", "program": "The DFT code and BoltzTraP2 26.3.1", "known_error": "In our tests on 28 metals, its plasma frequencies missed the measured ones by 13% in the median and were mostly too high, most of all in the magnets Fe and FeSn, at 1.7 and 2.6 times the measured."}, "notes": ["BoltzTraP2 interpolated the bands from 554 irreducible k-points. The sums over the Fermi surface are at 300 K, without spin–orbit coupling. The plasma frequency is Drude's, unscreened. All electrons are taken to have one mean free path λ, which isn't calculated. Correlations that make electrons heavier are left out.", "The remaining notes are on the crystal's structure and ground state.", "A real form can lie above another if it is made at high pressure or temperature. DFT can also misrank two forms, as r²SCAN puts rutile above anatase, and hcp Co above bcc."], "values": {"plasma_frequency_eV": 4.87, "rms_fermi_velocity_1e5_m_per_s": 4.51, "resistivity_times_mean_free_path_1e-16_ohm_m2": 9.66, "lowest_plasma_frequency_eV": 4.62, "highest_plasma_frequency_eV": 5.24, "resistivity_times_mean_free_path_along_best_axis_1e-16_ohm_m2": 8.1, "resistivity_times_mean_free_path_along_worst_axis_1e-16_ohm_m2": 10.8}, "structure": {"cell": {"a": 2.967, "b": 3.025, "c": 13.155}, "sites": [["V", "2a", 0, 0, 0], ["V", "4j", 0.5, 0, 0.1875], ["B", "4i", 0, 0, 0.4344], ["B", "4j", 0.5, 0, 0.3633]], "relaxed_in": "r²SCAN", "starting_structure": "a calculated one from the Materials Project"}, "ground_state": {"method": "r²SCAN", "program": "dft", "energy_above_hull_meV_per_atom": 6, "magnetic_order": "none"}, "notes_on_the_results": {"notes": ["The plasma frequency is 5.24 eV along a, 4.74 along c and 4.62 along b, with a root mean square of 4.87.", "The resistivity times λ is 8.10 × 10⁻¹⁶ Ω m² along a, 10.6 along b and 10.8 along c, with a harmonic mean of 9.66.", "The remaining notes are on the crystal's structure and ground state.", "The crystal lies 6 meV per atom above another structure of this formula, one from our own calculations in space group P-4m2."]}, "run_times": {"this_property": ["r²SCAN single point with band energies, 2 runs (7 atoms, 800 k-points): 9 s (bands at 320 k-points) and 10 s (bands at 214 k-points) on 4 vCPUs (AMD EPYC).", "r²SCAN single point with band energies (7 atoms, 800 k-points, bands at 554 k-points): 8 s on 16 vCPUs (AMD EPYC).", "BoltzTraP2, band interpolation and Boltzmann transport, 2 runs (7 atoms, 4 bands): 5 s (214 irreducible k-points) and 6 s (554 irreducible k-points) on 4 vCPUs (AMD EPYC).", "Together these used 4.1 vCPU-minutes."]}}